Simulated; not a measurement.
{"formula": "GaI", "space_group": "I4/mmm", "property": "spin–orbit splittings at the band edges", "method": {"name": "r²SCAN with spin–orbit coupling", "program": "dft", "known_error": "In our tests on 11 semiconductors with no atom heavier than tellurium, r²SCAN's split-off energies were typically 5% under the measured ones (in Carrier and Wei, arXiv:cond-mat/0403409), while its gaps are usually too narrow, and its spin splittings have had only one test against measurement (Sakano et al., arXiv:1205.3005)."}, "notes": ["The bands, and so the gap, were made self-consistent with spin–orbit coupling, with no atom moved.", "The crystal has an inversion, which with time reversal keeps every level twofold, so no band's spins are split.", "Coordinates of k are in the reciprocal axes of the conventional cell."], "caution": "The crystal's structure or ground state is in some doubt; see the notes after the results.", "values": {"r²SCAN_gap_without_the_coupling_eV": 1.11, "r²SCAN_gap_with_the_coupling_eV": 1.07, "valence_top_at": "near k = (0.55, 0, 0.03)", "conduction_bottom_at": "zone-boundary point k = (0, 0, 1)", "valence_spin_splitting_meV": 0, "valence_spin_splitting_coefficient_α_eV_Å": 0, "conduction_spin_splitting_meV": 0, "conduction_spin_splitting_coefficient_α_eV_Å": 0}, "structure": {"cell": {"a": 4.56, "c": 13.238}, "sites": [["Ga", "4e", 0, 0, 0.1232], ["I", "4e", 0, 0, 0.3498]], "relaxed_in": "r²SCAN+rVV10", "starting_structure": "a calculated one, made by putting other elements into a structure from the Materials Project or the Crystallography Open Database and relaxing it with the learned potential PET-OMat"}, "ground_state": {"method": "r²SCAN+rVV10", "program": "dft", "energy_above_hull_meV_per_atom": 125, "magnetic_order": "none"}, "notes_on_the_results": {"notes": ["Without the coupling, neither edge is a threefold level that lies clear of the other bands, so no split-off energy is given.", "The remaining notes are on the crystal's structure and ground state.", "The crystal's strongest bonds, judged by their lengths, formed layers before its relaxation, and now form a three-dimensional network.", "Another structure of this formula, one built by analogy with a form of InI, in space group Cmcm, lies 48 meV per atom below the crystal.", "At its size, the gap in r²SCAN+rVV10 is typically 20 to 40% too narrow, by our tests, and can be under half the real one."]}, "run_times": {"this_property": ["r²SCAN single point, 2 runs (4 atoms): 7 s (75 k-points) and 11 s (256 k-points) on 4 vCPUs (Intel Xeon).", "r²SCAN single point with band energies, 4 runs (4 atoms, 75 k-points): from 6 s (bands at 23 k-points) to 9 s (bands at 54 k-points) on 4 vCPUs (Intel Xeon), summing to 30 s.", "r²SCAN+SOC single point with band energies (4 atoms, 75 k-points, with a search for the band edges over many further k-points): 7 s on 16 vCPUs (Intel Xeon).", "Together these used 5.1 vCPU-minutes."]}}